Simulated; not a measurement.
{"formula": "Y2Cl3", "space_group": "C2/m", "property": "Seebeck coefficient against doping and temperature", "of": {"carriers": "holes"}, "method": {"name": "Boltzmann equation at a constant relaxation time, on r²SCAN's bands with spin–orbit coupling and without rVV10", "program": "The DFT code and BoltzTraP2 26.3.1", "known_error": "In our tests on 18 doped crystals with gaps under 1 eV in r²SCAN, it missed 76 measured coefficients by 24 μV/K in the median, and nine in ten by under 100."}, "notes": ["BoltzTraP2 interpolated the bands from 155 k-points that symmetry leaves distinct, and misses further points near the edges by about 1 meV.", "Each mass is that of one parabolic band with as many holes and the same conductivity or Seebeck coefficient. Those are of the holes alone, and count the undoped crystal's own among them.", "The values without an axis are for grains of all orientations side by side. In so low a symmetry the axes are the conductivity's principal ones, which are found anew at each doping and temperature.", "While one sign of carrier conducts, the coefficient depends on how the relaxation time changes with energy, and not on its length. The second set of values has scattering in proportion to the density of states, which in doped crystals missed measurements by more, nearly always falling short, and sometimes had the wrong sign.", "The highest power factor is sought among the dopings of 10¹⁷ to 10²¹ per cm³ that give the coefficient the carriers' own sign, and leave the Fermi level within 0.5 eV of the gap.", "Doping only moves the Fermi level in the static crystal's bands, which is crude at 10²¹ per cm³. Phonon drag and polarons are left out, and whether the crystal can be so doped or so heated isn't calculated."], "caution": "Some of these results are doubtful; see the notes after them.", "structure": {"cell": {"a": 15.031, "b": 3.829, "c": 10.038, "beta": 117.7}, "sites": [["Y", "4i", 0.0894, 0, 0.4481], ["Y", "4i", 0.3629, 0, 0.2067], ["Cl", "4i", 0.1581, 0, 0.0111], ["Cl", "4i", 0.2701, 0, 0.3824], ["Cl", "4i", 0.4508, 0, 0.7684]], "relaxed_in": "r²SCAN+rVV10", "starting_structure": "a calculated one from the Materials Project"}, "values": {"net_doping_per_cm3": [1e+18, 1e+19, 1e+20, 1e+21], "seebeck_coefficient_microvolt_per_K": {"300 K": [704, 506, 308, 117], "600 K": [564, 548, 352, 148], "900 K": [-300, 30, 354, 164]}, "seebeck_coefficient_with_scattering_by_density_of_states_microvolt_per_K": {"300 K": [662, 464, 266, 80], "600 K": [321, 522, 329, 131], "900 K": [-404, -176, 329, 157]}, "seebeck_coefficient_by_axis_microvolt_per_K": {"best conducting": {"300 K": [701, 503, 305, 114], "600 K": [703, 547, 348, 144], "900 K": [-433, -150, 360, 156]}, "second": {"300 K": [699, 501, 303, 113], "600 K": [468, 548, 353, 152], "900 K": [-157, 389, 350, 174]}, "third": {"300 K": [787, 588, 388, 166], "600 K": [193, 566, 375, 163], "900 K": [-27, -250, 329, 166]}}, "conductivity_over_relaxation_time_1e18_per_ohm_m_s": {"300 K": [0.0072, 0.071, 0.7, 5.6], "600 K": [0.0049, 0.042, 0.42, 3.5], "900 K": [0.072, 0.064, 0.29, 2.5]}, "conductivity_over_relaxation_time_by_axis_1e18_per_ohm_m_s": {"best conducting": {"300 K": [0.012, 0.12, 1.2, 9.5], "600 K": [0.0076, 0.071, 0.7, 5.9], "900 K": [0.13, 0.097, 0.48, 4.1]}, "second": {"300 K": [0.0082, 0.082, 0.8, 6.2], "600 K": [0.0059, 0.048, 0.47, 4.0], "900 K": [0.055, 0.069, 0.34, 2.9]}, "third": {"300 K": [0.00095, 0.0095, 0.098, 1.2], "600 K": [0.0013, 0.0085, 0.084, 0.79], "900 K": [0.033, 0.027, 0.065, 0.56]}}, "undoped_seebeck_coefficient_microvolt_per_K": {"600 K": -401, "900 K": -332}, "undoped_seebeck_coefficient_with_scattering_by_density_of_states_microvolt_per_K": {"600 K": -599, "900 K": -419}, "undoped_seebeck_coefficient_by_axis_microvolt_per_K": {"best conducting": {"600 K": -559, "900 K": -454}, "second": {"600 K": -351, "900 K": -247}, "third": {"600 K": 24, "900 K": 22}}, "undoped_conductivity_over_relaxation_time_1e18_per_ohm_m_s": {"600 K": 0.0034, "900 K": 0.075}, "undoped_conductivity_over_relaxation_time_by_axis_1e18_per_ohm_m_s": {"best conducting": {"600 K": 0.0056, "900 K": 0.14}, "second": {"600 K": 0.003, "900 K": 0.057}, "third": {"600 K": 0.0017, "900 K": 0.033}}, "undoped_carriers_of_each_sign_per_cm3": {"600 K": 2.1e+17, "900 K": 6e+18}, "fermi_level_below_the_valence_band_top_eV": {"300 K": [-0.16, -0.1, -0.04, 0.03], "600 K": [-0.37, -0.26, -0.14, 0.0], "900 K": [-0.45, -0.4, -0.24, -0.05]}, "conductivity_mass_in_electron_masses": {"300 K": [3.9, 3.9, 4.0, 5.0], "600 K": [6.6, 6.7, 6.8, 8.0], "900 K": [9.6, 9.7, 9.8, 11]}, "seebeck_mass_in_electron_masses": {"300 K": [5.1, 5.1, 5.1, 4.4], "600 K": [3.6, 3.6, 3.6, 3.0], "900 K": [2.7, 2.7, 2.7, 2.3]}, "highest_power_factor_over_relaxation_time_1e10_W_per_m_K2_s": {"300 K": 9.5, "600 K": 8.7, "900 K": 7.1}, "doping_at_that_power_factor_per_cm3": {"300 K": 4e+20, "600 K": 6e+20, "900 K": 7e+20}, "seebeck_coefficient_at_that_power_factor_microvolt_per_K": {"300 K": 186, "600 K": 201, "900 K": 202}, "gap_of_these_bands_eV": 0.85}, "ground_state": {"method": "r²SCAN+rVV10", "program": "dft", "energy_above_hull_meV_per_atom": 0, "magnetic_order": "none"}, "notes_on_the_results": {"notes": ["The undoped crystal's own electrons and holes change the coefficient by 10 μV/K or more up to 10¹⁸ per cm³ at 600 K and up to 10²⁰ at 900 K, and the second set's often at heavier doping and lower temperature too. Those values, of which some even have their sign reversed, hang on the gap, and on giving electrons and holes the same relaxation time. r²SCAN usually makes a gap too narrow. HSE06 gives these bands a gap of 1.22 eV.", "The bands have a gap of 0.85 eV, against a gap of 0.85 eV without spin–orbit coupling.", "Within 0.3 eV of their top, the valence bands have maxima at a point near k = (0.01, 0.29, −0.01) (2 valleys) and at the zone-boundary point k = (1, 0, −0.5) (one valley, 0.04 eV lower). Here k is in the reciprocal axes of the conventional cell. Valleys with a barrier of under 15 meV between them count as one.", "The undoped values hang on the gap, and the coefficient above all on the assumption that electrons and holes have the same relaxation time. At 300 K the gap is too wide for the sums to give them.", "The remaining notes are on the crystal's structure and ground state.", "At its size, the gap in r²SCAN+rVV10 is typically 20 to 40% too narrow, by our tests, and can be under half the real one."]}, "run_times": {"this_property": ["r²SCAN single point, 2 runs (10 atoms): 9 s (48 k-points) and 18 s (200 k-points) on 4 vCPUs (AMD EPYC).", "r²SCAN single point with band energies (10 atoms, 96 k-points, bands at 142 k-points): 11 s on 16 vCPUs (AMD EPYC).", "r²SCAN single point with band energies, 2 runs (10 atoms, 96 k-points): 15 s (bands at 15 k-points) and 20 s (bands at 49 k-points) on 4 vCPUs (AMD EPYC).", "r²SCAN+SOC single point with band energies, 2 runs (10 atoms, 81 k-points): 16 s (bands at 58 k-points) and 29 s (bands at 137 k-points) on 16 vCPUs (AMD EPYC).", "BoltzTraP2, band interpolation and Boltzmann transport (10 atoms, 8 bands, 155 irreducible k-points): 3 s on 4 vCPUs (AMD EPYC).", "BoltzTraP2, band interpolation and search for valleys (10 atoms, 8 bands, 155 irreducible k-points): 3 s on 4 vCPUs (AMD EPYC).", "Together these used 19 vCPU-minutes."]}}